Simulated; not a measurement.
{"material": "amorphous SiO₂/largely crystalline HfO₂ with an oxide layer of 75% P and 25% La", "family": "dipole layers between amorphous silica and largely crystalline hafnia", "design": {"dopant": "La", "codopant": "P", "share": 75}, "added_cations_1e14_per_cm2": {"La": 1.81, "P": 5.44}, "method": "Learned potentials made this structure. NEP89 quenched the two films, and PET-MAD relaxed them, and then, with every mass set to 25 u, melted the middle of the stack at 5000 K, held it at 3200 K for 4.5 ps, cooled it to 1400 K in 9 ps and then to 100 K, and relaxed it. r²SCAN at 500 eV (PAW, Γ point, dipole correction) then relaxed it for up to 12 steps, towards 0.12 eV/Å. Atoms tagged 0 stayed where the potentials put them, and those tagged 2 moved as one body. The undoped stacks' and crystalline oxides' values were calculated beforehand in the DFT code, with the same PAW files. A threshold shift is the vacuum step of a blank, which is the same stack with a layer of HfO₂, less this stack's. In trials with P alone, no chain of bonds joined the silica to the hafnia in 3 of 16 cells. The shift of such a cell is that of two separate faces with the oxide between them, and not of a bonded gate stack.", "check_against_measurements": "This method missed its check: for six elements, differences between mean shifts were 0.32 V off, where 0.25 was allowed and predicting no change gives 0.44. That supports a large change's direction, and not its size. The other quantities are unchecked. No measured shift was compared for P.", "limits": "There is no silicon channel, gate metal or fixed charge, and the layer was put at the interface by hand. The potentials have no explicit long-range electrostatics. PET-MAD's energies favour large dipoles more than r²SCAN's do, so it probably exaggerates differences between layers. The slab's free faces can set its gap. The melt's height is fixed by an assumed volume for each oxide, which the added thickness mostly repeats.", "note": "This is one small glass. Its step scatters from glass to glass by 0.6 to 1.2 V, depending on the layer, so only the mean of many is a prediction. A state's shares are as the DFT code divides it among the atoms, and another division would give other shares.", "zero_of_the_shifts": "The blank only adds HfO₂ to HfO₂, which should shift nothing, yet its vacuum step lies 0.26 ± 0.05 V from that of the stack with no layer, for an unknown cause. So the zero of these shifts is unsure by about that much, and those from the blank were mostly more negative than the measured ones.", "threshold_shift_of_all_cells_V": {"mean": -0.51, "standard_error": 0.103, "cells": 127, "mean_from_the_stack_with_no_layer": -0.246}, "r2SCAN": {"vacuum_step_hafnia_less_silica_eV": 0.681, "slab_gap_eV": 3.422, "highest_filled_state_shares": {"Si": 0.0, "O": 0.95, "Hf": 0.05, "La": 0.0, "P": 0.0}, "lowest_empty_state_shares": {"Si": 0.11, "O": 0.34, "Hf": 0.0, "La": 0.53, "P": 0.01}, "threshold_shift_V": -2.763, "largest_force_left_eV_per_angstrom": 0.11, "dopants": {"La": {"effective_coordination_number": 4.92, "oxygen_bond_angstrom": 2.401, "share_of_its_oxygens_on_Si": 0.17, "share_of_its_oxygens_on_Hf": 0.42}, "P": {"effective_coordination_number": 3.91, "oxygen_bond_angstrom": 1.535, "share_of_its_oxygens_on_Si": 0.33, "share_of_its_oxygens_on_Hf": 0.38}}, "Si_O_Si_bridges": 43, "oxygens_on_one_Si": 10, "O_O_bonds": 0}, "structure_from_the_learned_potentials": {"cell_angstrom": [10.5, 10.5, 30.0], "elements": "Si Si Si O O Si O Si O O O O O Si O Si O Si O O O Si O O Si O O O O O Si Si Si O Si Si O Si O O O O Si O Si O O O O O Si Si O O O Si Si O O O Si O O Si O O O O O O O O Hf O O O Hf O O O O O O O O O O O Hf Hf O O O O Hf O Hf Hf Hf Hf Hf O O O O Hf O Hf O Hf Hf O O O O Hf O O Hf O Hf Hf Hf O O Hf Hf O Hf Hf O O O O Hf O O O O O O O O O O O La P O La O O P O O P O O O O O O O O P P O O O P", "tags": "10000010011110101010001000001111110011000001101000111111111011110110100012221221221222211111122111212121121212221121112221122111221221211122122111111111111111111111111111", "positions_angstrom": [[3.975, 6.269, 11.956], [4.351, 6.326, 8.754], [2.448, 8.462, 7.905], [2.838, 4.144, 6.065], [7.627, 9.33, 5.207], [5.653, 1.527, 7.654], [4.918, 0.965, 8.952], [7.677, 0.293, 5.901], [6.146, 0.677, 6.335], [8.54, 6.493, 14.201], [9.722, 1.423, 14.082], [4.059, 6.298, 10.36], [3.764, 7.746, 12.636], [7.079, 5.138, 6.007], [7.272, 9.897, 10.104], [1.261, 4.443, 6.314], [1.609, 3.889, 10.311], [0.442, 7.311, 6.255], [5.237, 6.003, 13.073], [1.574, 8.473, 6.521], [0.241, 3.421, 5.513], [9.214, 2.897, 5.83], [4.264, 3.268, 10.753], [8.537, 1.519, 5.17], [8.112, 7.9, 5.837], [5.745, 7.101, 8.595], [7.882, 7.853, 7.458], [10.353, 6.924, 7.706], [9.408, 4.059, 9.851], [9.078, 10.408, 11.923], [0.094, 7.576, 9.236], [8.877, 10.081, 10.336], [4.724, 7.358, 13.948], [0.325, 6.158, 9.998], [7.291, 6.694, 8.447], [4.309, 4.074, 6.743], [5.864, 8.344, 14.501], [6.431, 9.801, 14.116], [3.362, 9.729, 8.253], [4.557, 2.524, 7.055], [8.149, 4.062, 5.445], [8.451, 0.153, 7.319], [8.473, 1.536, 8.187], [9.52, 8.693, 9.769], [6.093, 10.364, 11.074], [7.405, 5.312, 7.599], [1.472, 8.41, 9.18], [3.285, 7.091, 7.819], [7.002, 2.208, 8.257], [9.685, 7.836, 5.403], [3.836, 10.468, 9.578], [8.159, 4.788, 10.613], [7.856, 6.229, 9.903], [3.004, 4.982, 12.318], [8.547, 5.106, 12.138], [9.225, 0.002, 13.547], [2.52, 0.816, 12.164], [9.193, 0.991, 9.559], [6.347, 9.827, 12.533], [4.376, 4.826, 8.178], [2.74, 3.644, 11.405], [5.494, 3.253, 12.92], [2.258, 2.412, 12.344], [0.43, 4.626, 9.454], [0.984, 4.418, 7.934], [4.748, 9.612, 10.595], [2.72, 0.619, 10.559], [9.368, 2.627, 7.427], [0.465, 3.608, 16.371], [7.318, 6.586, 5.272], [1.026, 5.926, 5.677], [5.529, 4.662, 5.817], [1.256, 4.642, 17.831], [3.833, 6.414, 23.007], [6.32, 1.168, 24.766], [3.833, 9.914, 23.009], [6.415, 2.87, 20.647], [6.362, 6.414, 22.809], [1.115, 6.41, 22.83], [4.8, 2.788, 19.229], [6.319, 4.666, 24.764], [3.52, 1.16, 24.827], [4.996, 4.594, 21.053], [8.76, 8.162, 24.83], [1.074, 4.661, 24.786], [6.32, 8.171, 24.759], [9.089, 2.907, 23.015], [0.803, 9.318, 16.716], [9.604, 1.596, 19.334], [3.924, 7.772, 19.507], [5.207, 7.936, 21.066], [7.803, 1.652, 19.925], [3.18, 4.571, 17.012], [6.362, 9.921, 22.805], [2.371, 6.411, 24.41], [7.939, 10.118, 14.473], [1.074, 6.572, 20.685], [8.996, 5.009, 19.746], [10.207, 1.159, 23.31], [1.041, 9.886, 20.771], [7.612, 9.912, 24.394], [0.128, 6.086, 18.89], [1.116, 9.912, 22.829], [7.618, 4.523, 21.16], [10.134, 9.198, 13.934], [2.371, 2.91, 24.409], [8.285, 5.28, 17.055], [10.204, 4.659, 23.312], [7.196, 4.021, 18.825], [7.612, 6.412, 24.397], [2.371, 9.911, 24.41], [9.089, 9.91, 23.013], [10.412, 8.14, 21.166], [5.002, 1.467, 21.25], [6.364, 2.91, 22.807], [3.289, 2.348, 20.627], [5.306, 6.32, 18.962], [3.567, 8.539, 17.756], [7.612, 2.908, 24.396], [3.52, 8.161, 24.826], [4.951, 4.664, 23.29], [4.215, 4.629, 18.709], [6.41, 6.269, 20.735], [1.117, 2.906, 22.828], [3.835, 2.913, 23.011], [9.461, 2.941, 15.343], [2.484, 8.101, 16.187], [10.398, 4.971, 21.202], [4.95, 8.165, 23.288], [4.952, 1.164, 23.29], [2.352, 8.326, 20.611], [1.076, 8.163, 24.787], [8.758, 4.658, 24.828], [7.888, 2.849, 16.691], [10.205, 8.162, 23.312], [2.441, 0.699, 20.209], [10.349, 1.068, 21.107], [10.105, 3.44, 18.881], [1.076, 1.163, 24.787], [8.762, 1.158, 24.828], [1.306, 6.516, 16.613], [9.09, 6.411, 23.018], [3.518, 4.663, 24.825], [8.023, 6.73, 19.769], [3.834, 0.526, 13.1], [5.839, 4.383, 16.828], [4.361, 4.256, 14.994], [0.95, 8.816, 13.131], [8.902, 9.093, 17.199], [9.582, 7.094, 16.253], [0.756, 8.035, 11.912], [1.758, 8.192, 14.239], [10.117, 9.97, 17.435], [3.308, 9.991, 15.357], [6.062, 1.526, 11.188], [3.987, 0.638, 14.692], [3.622, 2.022, 15.134], [3.91, 6.812, 15.215], [10.428, 10.057, 18.981], [5.546, 0.469, 14.83], [7.811, 4.026, 14.342], [6.744, 3.872, 10.72], [1.408, 10.328, 12.767], [2.776, 6.089, 19.466], [7.29, 4.131, 17.289], [8.724, 5.082, 13.692], [9.852, 0.971, 17.179], [10.11, 4.506, 14.048], [2.38, 3.654, 19.352], [5.657, 2.998, 11.47]]}, "structure_after_r2SCAN": {"cell_angstrom": [10.5, 10.5, 30.0], "elements": "Si Si Si O O Si O Si O O O O O Si O Si O Si O O O Si O O Si O O O O O Si Si Si O Si Si O Si O O O O Si O Si O O O O O Si Si O O O Si Si O O O Si O O Si O O O O O O O O Hf O O O Hf O O O O O O O O O O O Hf Hf O O O O Hf O Hf Hf Hf Hf Hf O O O O Hf O Hf O Hf Hf O O O O Hf O O Hf O Hf Hf Hf O O Hf Hf O Hf Hf O O O O Hf O O O O O O O O O O O La P O La O O P O O P O O O O O O O O P P O O O P", "tags": "10000010011110101010001000001111110011000001101000111111111011110110100012221221221222211111122111212121121212221121112221122111221221211122122111111111111111111111111111", "positions_angstrom": [[4.068, 6.23, 11.94], [4.351, 6.326, 8.754], [2.448, 8.462, 7.905], [2.838, 4.144, 6.065], [7.627, 9.33, 5.207], [5.653, 1.527, 7.654], [4.923, 0.957, 8.934], [7.677, 0.293, 5.901], [6.146, 0.677, 6.335], [8.998, 6.337, 14.258], [10.046, 1.301, 14.008], [4.042, 6.279, 10.34], [3.959, 7.713, 12.631], [7.079, 5.138, 6.007], [7.337, 9.882, 10.052], [1.261, 4.443, 6.314], [1.7, 3.886, 10.31], [0.442, 7.311, 6.255], [5.427, 5.93, 12.913], [1.574, 8.473, 6.521], [0.241, 3.421, 5.513], [9.214, 2.897, 5.83], [4.35, 3.241, 10.792], [8.537, 1.519, 5.17], [8.112, 7.9, 5.837], [5.745, 7.101, 8.595], [7.882, 7.853, 7.458], [10.353, 6.924, 7.706], [9.466, 4.039, 9.852], [9.212, 10.389, 11.867], [0.123, 7.551, 9.25], [8.936, 10.072, 10.307], [4.998, 7.261, 13.861], [0.369, 6.136, 9.992], [7.291, 6.694, 8.447], [4.309, 4.074, 6.743], [6.161, 8.229, 14.403], [6.636, 9.733, 14.056], [3.362, 9.729, 8.253], [4.557, 2.524, 7.055], [8.149, 4.062, 5.445], [8.451, 0.153, 7.319], [8.473, 1.536, 8.187], [9.548, 8.669, 9.748], [6.168, 10.335, 11.044], [7.405, 5.312, 7.599], [1.484, 8.402, 9.172], [3.285, 7.091, 7.819], [7.002, 2.208, 8.257], [9.685, 7.836, 5.403], [3.872, 10.444, 9.578], [8.229, 4.788, 10.628], [7.889, 6.214, 9.886], [3.1, 4.953, 12.336], [8.646, 5.118, 12.132], [9.436, -0.073, 13.486], [2.632, 0.771, 12.174], [9.23, 0.993, 9.531], [6.478, 9.778, 12.476], [4.376, 4.826, 8.178], [2.812, 3.617, 11.433], [5.668, 3.158, 12.921], [2.323, 2.365, 12.338], [0.487, 4.601, 9.478], [0.984, 4.418, 7.934], [4.82, 9.589, 10.556], [2.77, 0.592, 10.556], [9.368, 2.627, 7.427], [0.793, 3.554, 16.255], [7.318, 6.586, 5.272], [1.026, 5.926, 5.677], [5.529, 4.662, 5.817], [1.623, 4.5, 17.775], [4.241, 6.294, 22.884], [6.728, 1.048, 24.643], [4.241, 9.794, 22.886], [6.79, 2.739, 20.538], [6.771, 6.294, 22.686], [1.524, 6.29, 22.707], [5.16, 2.656, 19.134], [6.727, 4.546, 24.64], [3.929, 1.04, 24.704], [5.391, 4.494, 20.903], [9.168, 8.042, 24.706], [1.483, 4.541, 24.663], [6.728, 8.051, 24.636], [9.498, 2.787, 22.892], [1.11, 9.156, 16.628], [9.986, 1.459, 19.239], [4.314, 7.678, 19.376], [5.595, 7.825, 20.936], [8.201, 1.533, 19.843], [3.538, 4.442, 16.966], [6.77, 9.801, 22.682], [2.78, 6.291, 24.287], [8.125, 10.125, 14.394], [1.465, 6.461, 20.581], [9.374, 4.85, 19.66], [10.615, 1.039, 23.187], [1.426, 9.757, 20.659], [8.021, 9.792, 24.271], [0.485, 5.954, 18.774], [1.525, 9.792, 22.706], [7.996, 4.42, 21.049], [10.274, 9.073, 13.83], [2.78, 2.79, 24.286], [8.651, 5.039, 16.927], [10.612, 4.539, 23.189], [7.55, 3.855, 18.728], [8.021, 6.292, 24.274], [2.78, 9.791, 24.287], [9.497, 9.79, 22.89], [10.8, 8.021, 21.035], [5.385, 1.328, 21.124], [6.772, 2.79, 22.684], [3.665, 2.192, 20.537], [5.685, 6.217, 18.838], [3.914, 8.41, 17.607], [8.02, 2.788, 24.273], [3.928, 8.041, 24.703], [5.359, 4.544, 23.167], [4.594, 4.516, 18.682], [6.805, 6.172, 20.605], [1.525, 2.786, 22.704], [4.243, 2.793, 22.888], [9.8, 2.811, 15.279], [2.782, 7.964, 16.095], [10.793, 4.854, 21.082], [5.358, 8.045, 23.165], [5.36, 1.044, 23.167], [2.737, 8.216, 20.472], [1.484, 8.043, 24.664], [9.167, 4.538, 24.704], [8.212, 2.627, 16.609], [10.614, 8.042, 23.189], [2.828, 0.56, 20.066], [10.761, 0.955, 20.984], [10.487, 3.299, 18.773], [1.484, 1.043, 24.664], [9.17, 1.038, 24.705], [1.663, 6.376, 16.558], [9.498, 6.291, 22.894], [3.927, 4.543, 24.702], [8.408, 6.575, 19.575], [4.019, 0.537, 13.012], [6.192, 4.207, 16.736], [4.626, 4.138, 14.999], [1.114, 8.684, 13.088], [9.202, 9.076, 17.072], [9.91, 6.958, 16.396], [0.95, 7.986, 11.812], [1.865, 7.98, 14.182], [10.456, 9.887, 17.318], [3.496, 9.832, 15.168], [6.157, 1.497, 11.114], [4.167, 0.541, 14.615], [3.786, 1.895, 15.118], [4.209, 6.688, 15.127], [10.771, 9.937, 18.86], [5.719, 0.365, 14.777], [8.12, 3.926, 14.327], [6.825, 3.853, 10.713], [1.616, 10.21, 12.803], [3.161, 5.988, 19.366], [7.632, 3.922, 17.195], [9.046, 4.955, 13.656], [10.28, 0.892, 17.045], [10.408, 4.261, 13.791], [2.751, 3.536, 19.3], [5.762, 2.956, 11.462]]}, "run_times": ["melt and quench of 2 cells with the learned potential PET-MAD, 64 runs (170 atoms): 2,454 to 5,757 s each on 4 vCPUs (AMD EPYC, Intel Xeon).", "r²SCAN relaxation, 128 runs (170 atoms): 108 to 1,222 s each on 16 vCPUs (AMD EPYC, Intel Xeon).", "HSE06 single point, 4 runs (170 atoms): 408 to 921 s each on 16 vCPUs (AMD EPYC, Intel Xeon)."]}